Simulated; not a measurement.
{"material": "amorphous Ti₀.₉Zn₀.₁O₁.₃₈N₀.₃₅ on GaN", "family": "amorphous insulators on GaN and silicon carbide", "design": {"channel": "GaN", "host": "Ti", "guest": "Zn", "share": 0.1, "nitrogen": 0.2}, "what": "one periodic stack of amorphous Ti₀.₉Zn₀.₁O₁.₃₈N₀.₃₅ and GaN(0001), with two interfaces", "formula": "Ga120Ti38Zn4H18N136O65", "method": "Quenched from the melt with the learned potential PET-MAD, and partly relaxed in r²SCAN with the channel's inner planes held. The barriers use this stack's line-up, HSE06 edges for the channel, and dielectric-dependent PBE0 edges for the vibrating glass. The channel is two mirrored halves, whose backs are capped with hydrogen and face each other across a gap.", "check_against_measurements": {"summary": "Barriers for holes were compared with 18 photoemission values from three groups, mostly of simple oxides on GaN. A change of insulator within one group's values was 0.63 eV off, against 1.03 eV for predicting no change, but among the metal oxides alone it was hardly better than predicting no change. Barriers for electrons failed the same check (1.6 eV off, no better than no change), and oxynitrides, the interface's own dipole and the other properties are unchecked.", "properties": {"barrier for holes": {"bar": "missed, with an error in a change of 0.63 eV, where 0.5 was allowed and predicting no change gives 1.03", "least_change_taken_as_resolved": "0.65 eV"}}, "failed": {"barrier for electrons": "an error in a change of 1.63 eV, against a bar of 0.50 and 1.60 for predicting no change"}}, "known_limit": "Against 12 measured cases on GaN and SiC, ten of this method's conduction edges were within about 0.8 eV, as often high as low. MgO's was about 3 eV too low, and that of an oxide of Al and Ti 1.5 eV too high. So a change in the barrier for electrons between insulators was no better than predicting none.", "caveats": ["By our own rule, a cell is partly crystallised if its cations' strongest Bragg peak is over half a perfect crystal's. Glassy ones have 0.15 to 0.4 of it, and some lie between.", "The hybrid's gaps of these glasses can miss those of real films by about 2 eV either way. Silica's is 9.9 eV against a measured 8.9 (Afanas'ev and Stesmans, 2000), and MgO's barriers on GaN are 2.3 eV for holes and 0.1 for electrons, against a measured 1.2 and 2.8 (Supardan and colleagues, 2019)."], "against_photoemission": "This very pair wasn't compared. In the check's TiO₂ on GaN, the insulator's conduction edge over the channel's valence edge is 0.53 eV above one group's measured value, and the barrier for holes is 0.34 eV above one group's measured value. Nitrogen moves the valence edge, and this design may miss by another amount.", "quench_ps": 14.1, "partly_crystallised": false, "strongest_bragg_peak_of_the_cations": 0.226, "barriers_ev": {"electrons": 0.143, "holes": 0.121}, "r2scan_gap_at_one_k_point_ev": 2.105, "largest_force_left_ev_angstrom": 0.122, "structure_from_learned_potential": {"lattice_angstrom": [[9.567, 5.524, 0.0], [-9.567, 5.524, 0.0], [0.0, 0.0, 46.098]], "sites_fractional": [["Ga", 0.0004, 0.499, 0.6094], ["Ga", 0.1659, 0.8272, 0.6092], ["Ga", 0.002, 0.9979, 0.6097], ["Ga", 0.1649, 0.3298, 0.6084], ["Ga", 0.3324, 0.6591, 0.606], ["Ga", 0.3305, 0.1675, 0.6099], ["Ga", 0.5028, 0.498, 0.6069], ["Ga", 0.6645, 0.8277, 0.6085], ["Ga", 0.5001, 0.9956, 0.6081], ["Ga", 0.6664, 0.3278, 0.6089], ["Ga", 0.8342, 0.6655, 0.6088], ["Ga", 0.8289, 0.158, 0.6074], ["N", 0.1652, 0.6618, 0.5938], ["N", 0.3322, 0.9997, 0.5965], ["N", 0.1651, 0.1642, 0.5945], ["N", 0.3325, 0.4922, 0.5936], ["N", 0.4999, 0.83, 0.5935], ["N", 0.5002, 0.3287, 0.5952], ["N", 0.6698, 0.6654, 0.5941], ["N", 0.8343, 0.9928, 0.5948], ["N", 0.6639, 0.1623, 0.5942], ["N", 0.8323, 0.4964, 0.5956], ["N", 0.0026, 0.8323, 0.5953], ["N", 0.9957, 0.3295, 0.5955], ["Ga", 0.1661, 0.6661, 0.552], ["Ga", 0.333, 0.0002, 0.5531], ["Ga", 0.1665, 0.1662, 0.5525], ["Ga", 0.333, 0.4986, 0.5517], ["Ga", 0.5005, 0.8333, 0.5518], ["Ga", 0.4998, 0.3322, 0.5526], ["Ga", 0.6675, 0.667, 0.5521], ["Ga", 0.8338, 0.9986, 0.5524], ["Ga", 0.6661, 0.1662, 0.5521], ["Ga", 0.8333, 0.4995, 0.5528], ["Ga", 0.0006, 0.8336, 0.5528], ["Ga", 0.9996, 0.3333, 0.5527], ["N", 0.0, 0.5, 0.5384], ["N", 0.1667, 0.8333, 0.5384], ["N", 0.0, 0.0, 0.5384], ["N", 0.1667, 0.3333, 0.5384], ["N", 0.3333, 0.6667, 0.5384], ["N", 0.3333, 0.1667, 0.5384], ["N", 0.5, 0.5, 0.5384], ["N", 0.6667, 0.8333, 0.5384], ["N", 0.5, 0.0, 0.5384], ["N", 0.6667, 0.3333, 0.5384], ["N", 0.8333, 0.6667, 0.5384], ["N", 0.8333, 0.1667, 0.5384], ["Ga", 0.0, 0.5, 0.496], ["Ga", 0.1667, 0.8333, 0.496], ["Ga", 0.0, 0.0, 0.496], ["Ga", 0.1667, 0.3333, 0.496], ["Ga", 0.3333, 0.6667, 0.496], ["Ga", 0.3333, 0.1667, 0.496], ["Ga", 0.5, 0.5, 0.496], ["Ga", 0.6667, 0.8333, 0.496], ["Ga", 0.5, 0.0, 0.496], ["Ga", 0.6667, 0.3333, 0.496], ["Ga", 0.8333, 0.6667, 0.496], ["Ga", 0.8333, 0.1667, 0.496], ["N", 0.1667, 0.6667, 0.4821], ["N", 0.3333, 1.0, 0.4821], ["N", 0.1667, 0.1667, 0.4821], ["N", 0.3333, 0.5, 0.4821], ["N", 0.5, 0.8333, 0.4821], ["N", 0.5, 0.3333, 0.4821], ["N", 0.6667, 0.6667, 0.4821], ["N", 0.8333, 1.0, 0.4821], ["N", 0.6667, 0.1667, 0.4821], ["N", 0.8333, 0.5, 0.4821], ["N", 0.0, 0.8333, 0.4821], ["N", 1.0, 0.3333, 0.4821], ["Ga", 0.1667, 0.6667, 0.4396], ["Ga", 0.3333, 1.0, 0.4396], ["Ga", 0.1667, 0.1667, 0.4396], ["Ga", 0.3333, 0.5, 0.4396], ["Ga", 0.5, 0.8333, 0.4396], ["Ga", 0.5, 0.3333, 0.4396], ["Ga", 0.6667, 0.6667, 0.4396], ["Ga", 0.8333, 1.0, 0.4396], ["Ga", 0.6667, 0.1667, 0.4396], ["Ga", 0.8333, 0.5, 0.4396], ["Ga", 0.0, 0.8333, 0.4396], ["Ga", 1.0, 0.3333, 0.4396], ["N", 0.0, 0.5, 0.4257], ["N", 0.1667, 0.8333, 0.4257], ["N", 0.0, 0.0, 0.4257], ["N", 0.1667, 0.3333, 0.4257], ["N", 0.3333, 0.6667, 0.4257], ["N", 0.3333, 0.1667, 0.4257], ["N", 0.5, 0.5, 0.4257], ["N", 0.6667, 0.8333, 0.4257], ["N", 0.5, 0.0, 0.4257], ["N", 0.6667, 0.3333, 0.4257], ["N", 0.8333, 0.6667, 0.4257], ["N", 0.8333, 0.1667, 0.4257], ["Ga", 0.0, 0.5, 0.3833], ["Ga", 0.1667, 0.8333, 0.3833], ["Ga", 0.0, 0.0, 0.3833], ["Ga", 0.1667, 0.3333, 0.3833], ["Ga", 0.3333, 0.6667, 0.3833], ["Ga", 0.3333, 0.1667, 0.3833], ["Ga", 0.5, 0.5, 0.3833], ["Ga", 0.6667, 0.8333, 0.3833], ["Ga", 0.5, 0.0, 0.3833], ["Ga", 0.6667, 0.3333, 0.3833], ["Ga", 0.8333, 0.6667, 0.3833], ["Ga", 0.8333, 0.1667, 0.3833], ["N", 0.1667, 0.6667, 0.3694], ["N", 0.3333, 1.0, 0.3694], ["N", 0.1667, 0.1667, 0.3694], ["N", 0.3333, 0.5, 0.3694], ["N", 0.5, 0.8333, 0.3694], ["N", 0.5, 0.3333, 0.3694], ["N", 0.6667, 0.6667, 0.3694], ["N", 0.8333, 1.0, 0.3694], ["N", 0.6667, 0.1667, 0.3694], ["N", 0.8333, 0.5, 0.3694], ["N", 0.0, 0.8333, 0.3694], ["N", 1.0, 0.3333, 0.3694], ["H", 0.3333, 1.0, 0.3473], ["H", 0.1667, 0.1667, 0.3473], ["H", 0.3333, 0.5, 0.3473], ["H", 0.5, 0.8333, 0.3473], ["H", 0.6667, 0.6667, 0.3473], ["H", 0.6667, 0.1667, 0.3473], ["H", 0.8333, 0.5, 0.3473], ["H", 0.0, 0.8333, 0.3473], ["H", 1.0, 0.3333, 0.3473], ["Ga", 0.0052, 0.5064, 0.0013], ["Ga", 0.1672, 0.8384, 0.0018], ["Ga", 0.0027, 0.0091, 0.0011], ["Ga", 0.1716, 0.3415, 0.0007], ["Ga", 0.3357, 0.6741, 0.9995], ["Ga", 0.337, 0.1783, 0.9994], ["Ga", 0.5065, 0.5085, 0.9998], ["Ga", 0.6699, 0.8443, 0.9998], ["Ga", 0.4995, 0.0082, 0.001], ["Ga", 0.6752, 0.3474, 0.0], ["Ga", 0.843, 0.6807, 0.9999], ["Ga", 0.8349, 0.1751, 0.9996], ["N", 0.1706, 0.6717, 0.0149], ["N", 0.3342, 0.0097, 0.0138], ["N", 0.1696, 0.1744, 0.014], ["N", 0.3404, 0.5097, 0.0138], ["N", 0.5019, 0.84, 0.0135], ["N", 0.5066, 0.3418, 0.0139], ["N", 0.6721, 0.6776, 0.013], ["N", 0.8341, 0.0091, 0.0142], ["N", 0.6679, 0.1758, 0.0135], ["N", 0.8416, 0.5129, 0.0144], ["N", 0.0045, 0.844, 0.0152], ["N", 0.0018, 0.3365, 0.0142], ["Ga", 0.1673, 0.6669, 0.0567], ["Ga", 0.3335, 0.0017, 0.0563], ["Ga", 0.1672, 0.1676, 0.0563], ["Ga", 0.3347, 0.5016, 0.0562], ["Ga", 0.5001, 0.8335, 0.0562], ["Ga", 0.501, 0.3343, 0.0562], ["Ga", 0.6675, 0.6681, 0.0559], ["Ga", 0.8333, 0.0012, 0.0564], ["Ga", 0.6672, 0.1681, 0.0561], ["Ga", 0.8345, 0.5018, 0.0565], ["Ga", 0.0003, 0.8343, 0.0568], ["Ga", 0.0, 0.3331, 0.0565], ["N", 0.0, 0.5, 0.0702], ["N", 0.1667, 0.8333, 0.0702], ["N", 0.0, 0.0, 0.0702], ["N", 0.1667, 0.3333, 0.0702], ["N", 0.3333, 0.6667, 0.0702], ["N", 0.3333, 0.1667, 0.0702], ["N", 0.5, 0.5, 0.0702], ["N", 0.6667, 0.8333, 0.0702], ["N", 0.5, 0.0, 0.0702], ["N", 0.6667, 0.3333, 0.0702], ["N", 0.8333, 0.6667, 0.0702], ["N", 0.8333, 0.1667, 0.0702], ["Ga", 0.0, 0.5, 0.1127], ["Ga", 0.1667, 0.8333, 0.1127], ["Ga", 0.0, 0.0, 0.1127], ["Ga", 0.1667, 0.3333, 0.1127], ["Ga", 0.3333, 0.6667, 0.1127], ["Ga", 0.3333, 0.1667, 0.1127], ["Ga", 0.5, 0.5, 0.1127], ["Ga", 0.6667, 0.8333, 0.1127], ["Ga", 0.5, 0.0, 0.1127], ["Ga", 0.6667, 0.3333, 0.1127], ["Ga", 0.8333, 0.6667, 0.1127], ["Ga", 0.8333, 0.1667, 0.1127], ["N", 0.1667, 0.6667, 0.1266], ["N", 0.3333, 1.0, 0.1266], ["N", 0.1667, 0.1667, 0.1266], ["N", 0.3333, 0.5, 0.1266], ["N", 0.5, 0.8333, 0.1266], ["N", 0.5, 0.3333, 0.1266], ["N", 0.6667, 0.6667, 0.1266], ["N", 0.8333, 1.0, 0.1266], ["N", 0.6667, 0.1667, 0.1266], ["N", 0.8333, 0.5, 0.1266], ["N", 0.0, 0.8333, 0.1266], ["N", 1.0, 0.3333, 0.1266], ["Ga", 0.1667, 0.6667, 0.169], ["Ga", 0.3333, 1.0, 0.169], ["Ga", 0.1667, 0.1667, 0.169], ["Ga", 0.3333, 0.5, 0.169], ["Ga", 0.5, 0.8333, 0.169], ["Ga", 0.5, 0.3333, 0.169], ["Ga", 0.6667, 0.6667, 0.169], ["Ga", 0.8333, 1.0, 0.169], ["Ga", 0.6667, 0.1667, 0.169], ["Ga", 0.8333, 0.5, 0.169], ["Ga", 0.0, 0.8333, 0.169], ["Ga", 1.0, 0.3333, 0.169], ["N", 0.0, 0.5, 0.1829], ["N", 0.1667, 0.8333, 0.1829], ["N", 0.0, 0.0, 0.1829], ["N", 0.1667, 0.3333, 0.1829], ["N", 0.3333, 0.6667, 0.1829], ["N", 0.3333, 0.1667, 0.1829], ["N", 0.5, 0.5, 0.1829], ["N", 0.6667, 0.8333, 0.1829], ["N", 0.5, 0.0, 0.1829], ["N", 0.6667, 0.3333, 0.1829], ["N", 0.8333, 0.6667, 0.1829], ["N", 0.8333, 0.1667, 0.1829], ["Ga", 0.0, 0.5, 0.2254], ["Ga", 0.1667, 0.8333, 0.2254], ["Ga", 0.0, 0.0, 0.2254], ["Ga", 0.1667, 0.3333, 0.2254], ["Ga", 0.3333, 0.6667, 0.2254], ["Ga", 0.3333, 0.1667, 0.2254], ["Ga", 0.5, 0.5, 0.2254], ["Ga", 0.6667, 0.8333, 0.2254], ["Ga", 0.5, 0.0, 0.2254], ["Ga", 0.6667, 0.3333, 0.2254], ["Ga", 0.8333, 0.6667, 0.2254], ["Ga", 0.8333, 0.1667, 0.2254], ["N", 0.1667, 0.6667, 0.2392], ["N", 0.3333, 1.0, 0.2392], ["N", 0.1667, 0.1667, 0.2392], ["N", 0.3333, 0.5, 0.2392], ["N", 0.5, 0.8333, 0.2392], ["N", 0.5, 0.3333, 0.2392], ["N", 0.6667, 0.6667, 0.2392], ["N", 0.8333, 1.0, 0.2392], ["N", 0.6667, 0.1667, 0.2392], ["N", 0.8333, 0.5, 0.2392], ["N", 0.0, 0.8333, 0.2392], ["N", 1.0, 0.3333, 0.2392], ["H", 0.3333, 1.0, 0.2614], ["H", 0.1667, 0.1667, 0.2614], ["H", 0.3333, 0.5, 0.2614], ["H", 0.5, 0.8333, 0.2614], ["H", 0.6667, 0.6667, 0.2614], ["H", 0.6667, 0.1667, 0.2614], ["H", 0.8333, 0.5, 0.2614], ["H", 0.0, 0.8333, 0.2614], ["H", 1.0, 0.3333, 0.2614], ["O", 0.3759, 0.2046, 0.9039], ["Ti", 0.1694, 0.5827, 0.78], ["N", 0.8811, 0.9445, 0.8563], ["Ti", 0.26, 0.3998, 0.7206], ["N", 0.8585, 0.7172, 0.9585], ["O", 0.3059, 0.2909, 0.7456], ["N", 0.326, 0.4818, 0.9126], ["O", 0.5254, 0.5149, 0.6466], ["O", 0.4897, 0.9923, 0.9607], ["O", 0.4045, 0.4757, 0.6957], ["Ti", 0.5793, 0.4152, 0.7866], ["O", 0.2387, 0.9288, 0.9131], ["N", 0.1113, 0.1838, 0.8946], ["N", 0.2657, 0.4781, 0.7996], ["O", 0.9913, 0.8872, 0.911], ["O", 0.1784, 0.7963, 0.6488], ["Ti", 0.5712, 0.081, 0.8256], ["O", 0.141, 0.3159, 0.6484], ["O", 0.0094, 0.5077, 0.6507], ["O", 0.7694, 0.883, 0.7981], ["Zn", 0.9723, 0.0318, 0.8188], ["Ti", 0.1948, 0.8905, 0.7214], ["Ti", 0.3233, 0.854, 0.9377], ["O", 0.6872, 0.8837, 0.9582], ["Ti", 0.1911, 0.5095, 0.939], ["O", 0.0006, 0.4557, 0.7963], ["Ti", 0.7311, 0.5422, 0.9365], ["Ti", 0.2938, 0.1194, 0.8205], ["Ti", 0.849, 0.8654, 0.9403], ["Ti", 0.0396, 0.5531, 0.8841], ["O", 0.3075, 0.849, 0.701], ["N", 0.0929, 0.2515, 0.7016], ["Ti", 0.9321, 0.1103, 0.8788], ["O", 0.5836, 0.0155, 0.786], ["Ti", 0.4031, 0.1958, 0.7334], ["O", 0.637, 0.3812, 0.8623], ["Ti", 0.3257, 0.5772, 0.8336], ["O", 0.9017, 0.3164, 0.6913], ["O", 0.8112, 0.4863, 0.6927], ["O", 0.8424, 0.1026, 0.7476], ["O", 0.4908, 0.9049, 0.9131], ["O", 0.5342, 0.0904, 0.867], ["Ti", 0.3299, 0.7076, 0.726], ["Ti", 0.4002, 0.3675, 0.9354], ["O", 0.5049, 0.6901, 0.8154], ["O", 0.1859, 0.5583, 0.8624], ["O", 0.9913, 0.2637, 0.8546], ["O", 0.5297, 0.5109, 0.9597], ["Ti", 0.7588, 0.0303, 0.7815], ["N", 0.3455, 0.0213, 0.7511], ["O", 0.7178, 0.2505, 0.8197], ["O", 0.7765, 0.1021, 0.645], ["N", 0.3378, 0.6446, 0.6467], ["O", 0.7272, 0.4043, 0.9613], ["Ti", 0.5635, 0.256, 0.8911], ["Ti", 0.8704, 0.3789, 0.9339], ["O", 0.8148, 0.9843, 0.6924], ["Ti", 0.9538, 0.6335, 0.6738], ["O", 0.6904, 0.2455, 0.9142], ["O", 0.549, 0.55, 0.7694], ["O", 0.5719, 0.423, 0.9138], ["Ti", 0.3758, 0.9019, 0.775], ["Ti", 0.3365, 0.8033, 0.6634], ["Zn", 0.5156, 0.6234, 0.8988], ["O", 0.0165, 0.479, 0.9617], ["O", 0.3806, 0.0094, 0.811], ["Ti", 0.1852, 0.3802, 0.8822], ["O", 0.3256, 0.4361, 0.8546], ["Ti", 0.7831, 0.5283, 0.8444], ["N", 0.1646, 0.8193, 0.9616], ["Ti", 0.048, 0.7582, 0.9302], ["Ti", 0.6685, 0.9752, 0.6704], ["O", 0.5501, 0.7676, 0.8705], ["Ti", 0.5956, 0.9514, 0.8801], ["Ti", 0.1569, 0.1461, 0.6729], ["O", 0.034, 0.019, 0.6499], ["O", 0.0315, 0.7637, 0.7042], ["Zn", 0.4858, 0.3554, 0.6695], ["O", 0.528, 0.2637, 0.7011], ["N", 0.2133, 0.7458, 0.7521], ["O", 0.9738, 0.0055, 0.9617], ["O", 0.2247, 0.0684, 0.7046], ["N", 0.8883, 0.5494, 0.9177], ["O", 0.7217, 0.7092, 0.9096], ["N", 0.0305, 0.406, 0.9083], ["Ti", 0.706, 0.2962, 0.6855], ["O", 0.2007, 0.3814, 0.9616], ["O", 0.951, 0.6844, 0.8673], ["Ti", 0.8565, 0.778, 0.8766], ["O", 0.6785, 0.1125, 0.698], ["O", 0.1678, 0.6828, 0.9144], ["O", 0.6539, 0.3027, 0.649], ["O", 0.195, 0.5431, 0.699], ["O", 0.8931, 0.1623, 0.8043], ["O", 0.4879, 0.9582, 0.6485], ["Ti", 0.2003, 0.0645, 0.8949], ["Ti", 0.8801, 0.1485, 0.7097], ["N", 0.7605, 0.0313, 0.9033], ["O", 0.636, 0.8043, 0.6487], ["O", 0.4332, 0.3029, 0.8107], ["O", 0.907, 0.45, 0.8533], ["O", 0.3429, 0.227, 0.9609], ["N", 0.7186, 0.6672, 0.8491], ["O", 0.2826, 0.7188, 0.8049], ["O", 0.4738, 0.7942, 0.7556], ["O", 0.6489, 0.9776, 0.8387], ["O", 0.7483, 0.5073, 0.8061], ["Ti", 0.9089, 0.3246, 0.824], ["O", 0.3193, 0.6823, 0.9584], ["Ti", 0.078, 0.4067, 0.6743], ["Ti", 0.6652, 0.0244, 0.9394], ["Ti", 0.4452, 0.6278, 0.7762], ["O", 0.8021, 0.1823, 0.9592], ["O", 0.5585, 0.2991, 0.7584], ["O", 0.3187, 0.2025, 0.6501], ["Zn", 0.2347, 0.2962, 0.7874], ["Ti", 0.4785, 0.6394, 0.6668], ["N", 0.2793, 0.5402, 0.7492], ["Ti", 0.681, 0.8022, 0.835], ["N", 0.1481, 0.107, 0.8014], ["O", 0.4787, 0.7735, 0.6933], ["O", 0.2248, 0.0525, 0.8573], ["O", 0.8654, 0.677, 0.6482]]}, "structure_after_r2scan": {"lattice_angstrom": [[9.567, 5.524, 0.0], [-9.567, 5.524, 0.0], [0.0, 0.0, 46.098]], "sites_fractional": [["Ga", 0.9991, 0.4966, 0.6099], ["Ga", 0.1663, 0.8262, 0.6086], ["Ga", 0.001, 0.9956, 0.6095], ["Ga", 0.1633, 0.3274, 0.6087], ["Ga", 0.3315, 0.6571, 0.6061], ["Ga", 0.3295, 0.1659, 0.6102], ["Ga", 0.5016, 0.4956, 0.6073], ["Ga", 0.663, 0.8251, 0.6083], ["Ga", 0.4994, 0.9938, 0.6082], ["Ga", 0.6648, 0.3251, 0.6091], ["Ga", 0.8332, 0.6626, 0.6088], ["Ga", 0.8287, 0.1566, 0.6074], ["N", 0.1638, 0.6591, 0.5939], ["N", 0.3327, 0.9991, 0.5963], ["N", 0.1643, 0.1624, 0.5946], ["N", 0.3317, 0.4899, 0.5937], ["N", 0.4989, 0.8283, 0.5934], ["N", 0.4992, 0.3269, 0.5952], ["N", 0.6685, 0.663, 0.5942], ["N", 0.8331, 0.9909, 0.5949], ["N", 0.6635, 0.1601, 0.5942], ["N", 0.8312, 0.4935, 0.5956], ["N", 0.0015, 0.8299, 0.5953], ["N", 0.9952, 0.3282, 0.5955], ["Ga", 0.1658, 0.6655, 0.5521], ["Ga", 0.3333, 0.0005, 0.5531], ["Ga", 0.1665, 0.1662, 0.5526], ["Ga", 0.3329, 0.4983, 0.5519], ["Ga", 0.5003, 0.8332, 0.5518], ["Ga", 0.4997, 0.332, 0.5527], ["Ga", 0.6674, 0.6667, 0.5522], ["Ga", 0.8336, 0.9984, 0.5525], ["Ga", 0.666, 0.166, 0.5522], ["Ga", 0.8333, 0.4991, 0.5529], ["Ga", 0.0003, 0.8333, 0.5528], ["Ga", 0.9996, 0.3334, 0.5528], ["N", 0.0, 0.5, 0.5384], ["N", 0.1667, 0.8333, 0.5384], ["N", 0.0, 0.0, 0.5384], ["N", 0.1667, 0.3333, 0.5384], ["N", 0.3333, 0.6667, 0.5384], ["N", 0.3333, 0.1667, 0.5384], ["N", 0.5, 0.5, 0.5384], ["N", 0.6667, 0.8333, 0.5384], ["N", 0.5, 0.0, 0.5384], ["N", 0.6667, 0.3333, 0.5384], ["N", 0.8333, 0.6667, 0.5384], ["N", 0.8333, 0.1667, 0.5384], ["Ga", 0.0, 0.5, 0.496], ["Ga", 0.1667, 0.8333, 0.496], ["Ga", 0.0, 0.0, 0.496], ["Ga", 0.1667, 0.3333, 0.496], ["Ga", 0.3333, 0.6667, 0.496], ["Ga", 0.3333, 0.1667, 0.496], ["Ga", 0.5, 0.5, 0.496], ["Ga", 0.6667, 0.8333, 0.496], ["Ga", 0.5, 0.0, 0.496], ["Ga", 0.6667, 0.3333, 0.496], ["Ga", 0.8333, 0.6667, 0.496], ["Ga", 0.8333, 0.1667, 0.496], ["N", 0.1667, 0.6667, 0.4821], ["N", 0.3333, 1.0, 0.4821], ["N", 0.1667, 0.1667, 0.4821], ["N", 0.3333, 0.5, 0.4821], ["N", 0.5, 0.8333, 0.4821], ["N", 0.5, 0.3333, 0.4821], ["N", 0.6667, 0.6667, 0.4821], ["N", 0.8333, 1.0, 0.4821], ["N", 0.6667, 0.1667, 0.4821], ["N", 0.8333, 0.5, 0.4821], ["N", 0.0, 0.8333, 0.4821], ["N", 1.0, 0.3333, 0.4821], ["Ga", 0.1667, 0.6667, 0.4396], ["Ga", 0.3333, 1.0, 0.4396], ["Ga", 0.1667, 0.1667, 0.4396], ["Ga", 0.3333, 0.5, 0.4396], ["Ga", 0.5, 0.8333, 0.4396], ["Ga", 0.5, 0.3333, 0.4396], ["Ga", 0.6667, 0.6667, 0.4396], ["Ga", 0.8333, 1.0, 0.4396], ["Ga", 0.6667, 0.1667, 0.4396], ["Ga", 0.8333, 0.5, 0.4396], ["Ga", 0.0, 0.8333, 0.4396], ["Ga", 1.0, 0.3333, 0.4396], ["N", 0.0, 0.5, 0.4257], ["N", 0.1667, 0.8333, 0.4257], ["N", 0.0, 0.0, 0.4257], ["N", 0.1667, 0.3333, 0.4257], ["N", 0.3333, 0.6667, 0.4257], ["N", 0.3333, 0.1667, 0.4257], ["N", 0.5, 0.5, 0.4257], ["N", 0.6667, 0.8333, 0.4257], ["N", 0.5, 0.0, 0.4257], ["N", 0.6667, 0.3333, 0.4257], ["N", 0.8333, 0.6667, 0.4257], ["N", 0.8333, 0.1667, 0.4257], ["Ga", 0.0, 0.5, 0.3833], ["Ga", 0.1667, 0.8333, 0.3833], ["Ga", 0.0, 0.0, 0.3833], ["Ga", 0.1667, 0.3333, 0.3833], ["Ga", 0.3333, 0.6667, 0.3833], ["Ga", 0.3333, 0.1667, 0.3833], ["Ga", 0.5, 0.5, 0.3833], ["Ga", 0.6667, 0.8333, 0.3833], ["Ga", 0.5, 0.0, 0.3833], ["Ga", 0.6667, 0.3333, 0.3833], ["Ga", 0.8333, 0.6667, 0.3833], ["Ga", 0.8333, 0.1667, 0.3833], ["N", 0.1667, 0.6667, 0.3694], ["N", 0.3333, 1.0, 0.3694], ["N", 0.1667, 0.1667, 0.3694], ["N", 0.3333, 0.5, 0.3694], ["N", 0.5, 0.8333, 0.3694], ["N", 0.5, 0.3333, 0.3694], ["N", 0.6667, 0.6667, 0.3694], ["N", 0.8333, 1.0, 0.3694], ["N", 0.6667, 0.1667, 0.3694], ["N", 0.8333, 0.5, 0.3694], ["N", 0.0, 0.8333, 0.3694], ["N", 1.0, 0.3333, 0.3694], ["H", 0.3333, 1.0, 0.3473], ["H", 0.1667, 0.1667, 0.3473], ["H", 0.3333, 0.5, 0.3473], ["H", 0.5, 0.8333, 0.3473], ["H", 0.6667, 0.6667, 0.3473], ["H", 0.6667, 0.1667, 0.3473], ["H", 0.8333, 0.5, 0.3473], ["H", 0.0, 0.8333, 0.3473], ["H", 1.0, 0.3333, 0.3473], ["Ga", 0.0022, 0.5019, 0.0008], ["Ga", 0.1638, 0.8341, 0.0014], ["Ga", 0.9993, 0.0052, 0.0005], ["Ga", 0.1692, 0.3382, 0.0001], ["Ga", 0.3323, 0.6702, 0.9994], ["Ga", 0.3338, 0.1744, 0.9995], ["Ga", 0.5027, 0.5058, 0.0006], ["Ga", 0.6669, 0.8409, 0.9996], ["Ga", 0.4961, 0.004, 0.0006], ["Ga", 0.6715, 0.3434, 0.0002], ["Ga", 0.8394, 0.6763, 0.9996], ["Ga", 0.8313, 0.1712, 0.9993], ["N", 0.1674, 0.6677, 0.0148], ["N", 0.3312, 0.0057, 0.0136], ["N", 0.1663, 0.171, 0.0138], ["N", 0.3363, 0.5064, 0.014], ["N", 0.4991, 0.8366, 0.0134], ["N", 0.5033, 0.3388, 0.014], ["N", 0.6696, 0.6747, 0.0132], ["N", 0.8314, 0.006, 0.014], ["N", 0.6647, 0.172, 0.0134], ["N", 0.8391, 0.5091, 0.0142], ["N", 0.0014, 0.8406, 0.0149], ["N", 0.9995, 0.3328, 0.014], ["Ga", 0.1669, 0.6664, 0.0566], ["Ga", 0.333, 0.0012, 0.0562], ["Ga", 0.1666, 0.1672, 0.0561], ["Ga", 0.3338, 0.5011, 0.0562], ["Ga", 0.4998, 0.8331, 0.056], ["Ga", 0.5005, 0.3338, 0.0562], ["Ga", 0.6673, 0.668, 0.0559], ["Ga", 0.833, 0.0009, 0.0562], ["Ga", 0.6666, 0.1676, 0.056], ["Ga", 0.8345, 0.5016, 0.0563], ["Ga", 0.9999, 0.834, 0.0566], ["Ga", 0.9999, 0.3327, 0.0562], ["N", 0.0, 0.5, 0.0702], ["N", 0.1667, 0.8333, 0.0702], ["N", 0.0, 0.0, 0.0702], ["N", 0.1667, 0.3333, 0.0702], ["N", 0.3333, 0.6667, 0.0702], ["N", 0.3333, 0.1667, 0.0702], ["N", 0.5, 0.5, 0.0702], ["N", 0.6667, 0.8333, 0.0702], ["N", 0.5, 0.0, 0.0702], ["N", 0.6667, 0.3333, 0.0702], ["N", 0.8333, 0.6667, 0.0702], ["N", 0.8333, 0.1667, 0.0702], ["Ga", 0.0, 0.5, 0.1127], ["Ga", 0.1667, 0.8333, 0.1127], ["Ga", 0.0, 0.0, 0.1127], ["Ga", 0.1667, 0.3333, 0.1127], ["Ga", 0.3333, 0.6667, 0.1127], ["Ga", 0.3333, 0.1667, 0.1127], ["Ga", 0.5, 0.5, 0.1127], ["Ga", 0.6667, 0.8333, 0.1127], ["Ga", 0.5, 0.0, 0.1127], ["Ga", 0.6667, 0.3333, 0.1127], ["Ga", 0.8333, 0.6667, 0.1127], ["Ga", 0.8333, 0.1667, 0.1127], ["N", 0.1667, 0.6667, 0.1266], ["N", 0.3333, 1.0, 0.1266], ["N", 0.1667, 0.1667, 0.1266], ["N", 0.3333, 0.5, 0.1266], ["N", 0.5, 0.8333, 0.1266], ["N", 0.5, 0.3333, 0.1266], ["N", 0.6667, 0.6667, 0.1266], ["N", 0.8333, 1.0, 0.1266], ["N", 0.6667, 0.1667, 0.1266], ["N", 0.8333, 0.5, 0.1266], ["N", 0.0, 0.8333, 0.1266], ["N", 1.0, 0.3333, 0.1266], ["Ga", 0.1667, 0.6667, 0.169], ["Ga", 0.3333, 1.0, 0.169], ["Ga", 0.1667, 0.1667, 0.169], ["Ga", 0.3333, 0.5, 0.169], ["Ga", 0.5, 0.8333, 0.169], ["Ga", 0.5, 0.3333, 0.169], ["Ga", 0.6667, 0.6667, 0.169], ["Ga", 0.8333, 1.0, 0.169], ["Ga", 0.6667, 0.1667, 0.169], ["Ga", 0.8333, 0.5, 0.169], ["Ga", 0.0, 0.8333, 0.169], ["Ga", 1.0, 0.3333, 0.169], ["N", 0.0, 0.5, 0.1829], ["N", 0.1667, 0.8333, 0.1829], ["N", 0.0, 0.0, 0.1829], ["N", 0.1667, 0.3333, 0.1829], ["N", 0.3333, 0.6667, 0.1829], ["N", 0.3333, 0.1667, 0.1829], ["N", 0.5, 0.5, 0.1829], ["N", 0.6667, 0.8333, 0.1829], ["N", 0.5, 0.0, 0.1829], ["N", 0.6667, 0.3333, 0.1829], ["N", 0.8333, 0.6667, 0.1829], ["N", 0.8333, 0.1667, 0.1829], ["Ga", 0.0, 0.5, 0.2254], ["Ga", 0.1667, 0.8333, 0.2254], ["Ga", 0.0, 0.0, 0.2254], ["Ga", 0.1667, 0.3333, 0.2254], ["Ga", 0.3333, 0.6667, 0.2254], ["Ga", 0.3333, 0.1667, 0.2254], ["Ga", 0.5, 0.5, 0.2254], ["Ga", 0.6667, 0.8333, 0.2254], ["Ga", 0.5, 0.0, 0.2254], ["Ga", 0.6667, 0.3333, 0.2254], ["Ga", 0.8333, 0.6667, 0.2254], ["Ga", 0.8333, 0.1667, 0.2254], ["N", 0.1667, 0.6667, 0.2392], ["N", 0.3333, 1.0, 0.2392], ["N", 0.1667, 0.1667, 0.2392], ["N", 0.3333, 0.5, 0.2392], ["N", 0.5, 0.8333, 0.2392], ["N", 0.5, 0.3333, 0.2392], ["N", 0.6667, 0.6667, 0.2392], ["N", 0.8333, 1.0, 0.2392], ["N", 0.6667, 0.1667, 0.2392], ["N", 0.8333, 0.5, 0.2392], ["N", 0.0, 0.8333, 0.2392], ["N", 1.0, 0.3333, 0.2392], ["H", 0.3333, 1.0, 0.2614], ["H", 0.1667, 0.1667, 0.2614], ["H", 0.3333, 0.5, 0.2614], ["H", 0.5, 0.8333, 0.2614], ["H", 0.6667, 0.6667, 0.2614], ["H", 0.6667, 0.1667, 0.2614], ["H", 0.8333, 0.5, 0.2614], ["H", 0.0, 0.8333, 0.2614], ["H", 1.0, 0.3333, 0.2614], ["O", 0.3593, 0.1816, 0.9024], ["Ti", 0.15, 0.5623, 0.7793], ["N", 0.8611, 0.9239, 0.8559], ["Ti", 0.2523, 0.387, 0.7206], ["N", 0.8452, 0.7035, 0.9583], ["O", 0.2919, 0.2728, 0.7455], ["N", 0.3105, 0.4727, 0.9115], ["O", 0.5217, 0.5089, 0.6469], ["O", 0.4788, 0.9794, 0.9606], ["O", 0.3969, 0.4594, 0.6955], ["Ti", 0.5585, 0.3927, 0.7867], ["O", 0.2172, 0.9033, 0.9118], ["N", 0.0934, 0.1657, 0.8948], ["N", 0.2403, 0.4535, 0.7987], ["O", 0.9763, 0.8721, 0.9105], ["O", 0.187, 0.8001, 0.6475], ["Ti", 0.5492, 0.0639, 0.8263], ["O", 0.134, 0.309, 0.6483], ["O", 0.0019, 0.4996, 0.6513], ["O", 0.7441, 0.8615, 0.7983], ["Zn", 0.9501, 0.0047, 0.8181], ["Ti", 0.183, 0.8693, 0.7216], ["Ti", 0.3108, 0.8372, 0.9373], ["O", 0.6801, 0.8758, 0.958], ["Ti", 0.1816, 0.5021, 0.9379], ["O", 0.98, 0.4364, 0.7958], ["Ti", 0.7188, 0.5284, 0.9362], ["Ti", 0.2707, 0.0977, 0.8206], ["Ti", 0.8381, 0.8523, 0.9404], ["Ti", 0.0193, 0.5351, 0.8831], ["O", 0.303, 0.838, 0.7013], ["N", 0.0846, 0.2387, 0.7019], ["Ti", 0.9156, 0.0911, 0.8784], ["O", 0.5617, 0.9974, 0.786], ["Ti", 0.3859, 0.175, 0.7333], ["O", 0.6196, 0.3654, 0.8631], ["Ti", 0.2999, 0.5502, 0.8331], ["O", 0.8933, 0.307, 0.6931], ["O", 0.7911, 0.47, 0.6933], ["O", 0.8236, 0.0812, 0.7482], ["O", 0.4762, 0.895, 0.9129], ["O", 0.52, 0.0787, 0.8671], ["Ti", 0.3227, 0.6933, 0.7262], ["Ti", 0.3813, 0.363, 0.9382], ["O", 0.4811, 0.6641, 0.8168], ["O", 0.1657, 0.5414, 0.8615], ["O", 0.9716, 0.2451, 0.8551], ["O", 0.5136, 0.5068, 0.9604], ["Ti", 0.7362, 0.0105, 0.7821], ["N", 0.3304, 0.0024, 0.7512], ["O", 0.6991, 0.2319, 0.8195], ["O", 0.7809, 0.1028, 0.6452], ["N", 0.3384, 0.6426, 0.6466], ["O", 0.7149, 0.3933, 0.9613], ["Ti", 0.5476, 0.2432, 0.8924], ["Ti", 0.8583, 0.3636, 0.9339], ["O", 0.8139, 0.9778, 0.6922], ["Ti", 0.9356, 0.6109, 0.6744], ["O", 0.6755, 0.2296, 0.9154], ["O", 0.5308, 0.53, 0.7698], ["O", 0.5513, 0.4083, 0.9154], ["Ti", 0.3582, 0.8826, 0.7759], ["Ti", 0.3359, 0.8009, 0.6635], ["Zn", 0.5054, 0.6099, 0.8996], ["O", 0.0076, 0.4662, 0.9615], ["O", 0.3583, 0.9875, 0.8116], ["Ti", 0.1656, 0.3609, 0.8824], ["O", 0.297, 0.4078, 0.8536], ["Ti", 0.7643, 0.5099, 0.8443], ["N", 0.1528, 0.8088, 0.9614], ["Ti", 0.0388, 0.7465, 0.9299], ["Ti", 0.671, 0.9716, 0.6696], ["O", 0.5406, 0.755, 0.8716], ["Ti", 0.5803, 0.9382, 0.88], ["Ti", 0.1512, 0.134, 0.6733], ["O", 0.0287, 0.0107, 0.6497], ["O", 0.0224, 0.744, 0.7033], ["Zn", 0.4763, 0.3493, 0.6712], ["O", 0.5147, 0.2453, 0.701], ["N", 0.1988, 0.7281, 0.7508], ["O", 0.9667, 0.9928, 0.9613], ["O", 0.2149, 0.0535, 0.7046], ["N", 0.8742, 0.5349, 0.9171], ["O", 0.7098, 0.6955, 0.91], ["N", 0.015, 0.3906, 0.9082], ["Ti", 0.6914, 0.2798, 0.6858], ["O", 0.2041, 0.3742, 0.9608], ["O", 0.9371, 0.6679, 0.8663], ["Ti", 0.8423, 0.7604, 0.8763], ["O", 0.6699, 0.0986, 0.6976], ["O", 0.1579, 0.6641, 0.9156], ["O", 0.6472, 0.2924, 0.6489], ["O", 0.19, 0.5285, 0.6989], ["O", 0.8734, 0.1412, 0.8049], ["O", 0.4901, 0.9538, 0.6484], ["Ti", 0.1828, 0.0462, 0.8948], ["Ti", 0.872, 0.1374, 0.7108], ["N", 0.7454, 0.0194, 0.903], ["O", 0.6328, 0.7991, 0.6484], ["O", 0.4125, 0.2797, 0.8109], ["O", 0.8879, 0.4304, 0.8535], ["O", 0.3362, 0.2149, 0.9607], ["N", 0.7007, 0.6479, 0.8495], ["O", 0.2642, 0.6984, 0.8039], ["O", 0.4606, 0.7766, 0.7565], ["O", 0.6237, 0.9565, 0.8383], ["O", 0.7271, 0.4848, 0.8062], ["Ti", 0.8892, 0.3041, 0.8237], ["O", 0.3107, 0.6733, 0.9585], ["Ti", 0.0682, 0.3911, 0.6753], ["Ti", 0.6541, 0.0163, 0.9391], ["Ti", 0.4293, 0.6095, 0.7769], ["O", 0.7944, 0.1725, 0.9591], ["O", 0.5424, 0.2795, 0.7584], ["O", 0.3135, 0.1961, 0.6502], ["Zn", 0.2131, 0.2726, 0.7865], ["Ti", 0.4755, 0.634, 0.6671], ["N", 0.269, 0.525, 0.7491], ["Ti", 0.659, 0.7815, 0.8358], ["N", 0.1265, 0.0826, 0.8004], ["O", 0.4729, 0.759, 0.6946], ["O", 0.1963, 0.0276, 0.8571], ["O", 0.8598, 0.6653, 0.648]]}, "definitions": "The barrier for holes is the channel's valence edge less the insulator's, and that for electrons is the insulator's conduction edge less the channel's. By our own rule, the glass's valence edge passes over one filled level for every 20 anions, which in oxides usually puts it 0.2 to 0.7 eV under the highest, and with nitrogen can put it further. Its conduction edge passes over up to as many empty levels that are spread over fewer than ten atoms.", "run_times": ["r²SCAN and HSE06 on the channel's crystal (4 atoms): 11 s on 16 vCPUs (Intel Xeon).", "melt, quench and vibrations of the glass with PET-MAD, 6 runs (109 atoms): 2,944 to 3,206 s each on 4 vCPUs (AMD EPYC).", "r²SCAN relaxation of the glass in the DFT code, 6 runs (109 atoms): 180 to 364 s each on 16 vCPUs (AMD EPYC).", "levels of the glass in the DFT code, once with HSE06 and twice with dielectric-dependent PBE0, 6 runs (109 atoms): 330 to 1,039 s each on 16 vCPUs (AMD EPYC, Intel Xeon).", "melt and quench of the insulator on the channel with PET-MAD, 10 runs (291 atoms): 1,472 to 1,752 s each on 16 vCPUs (AMD EPYC).", "r²SCAN relaxation of the stack in the DFT code, 10 runs (381 atoms): 394 to 645 s each on 16 vCPUs (AMD EPYC, Intel Xeon)."]}